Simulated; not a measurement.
{"material": "amorphous Sn₅₅In₄₅ oxide", "family": "amorphous oxide semiconductors", "design": {"base": "Sn", "second": "In", "second_percent": 45, "third": null, "third_percent": 0, "fourth": null, "fourth_percent": 0}, "nominal_atomic_percent": {"In": 16.22, "O": 63.96, "Sn": 19.82}, "method": "The learned potential PET-MAD-S 1.6 cooled 6 melts of about 99 atoms (starting temperature 3400 to 4300 K) at 75 to 280 K/ps, with its pressure corrected to DFT's, to 45% of their starting temperature, and then to 300 K in a few ps. r²SCAN+rVV10 then relaxed each glass's atoms and volume at 0 K. Springs kept the hot anions from pairing. So fast a quench leaves more disorder than a real glass has, and the composition may really crystallise or unmix. VASP then calculated the cells in r²SCAN+rVV10 at one k-point, without spin. A cell counts as relaxed if no force is over 0.15 eV/Å. A learned potential proposes how the ions follow a strain or a field, and directions in which it slides are pinned. That can leave one cell's modulus a fifth too high. The moduli are Voigt's averages, an upper bound. Neighbours are counted within 1.32 times the cation's usual distance to its three nearest anions, and their means are over the cations. The mean bond length averages each kind of bond's median. The formation energy is from the elements' crystals and molecules, whose runs had their own cutoff and k-meshes, with no correction. The electrons' responses are plain r²SCAN's. ε∞ is from our DFT code, by perturbation theory on a 3×3×3 mesh, with the cells as VASP had relaxed them. The ions' part of κ is VASP's, with Born charges from a finite field at one k-point. The spectrum is VASP's, of independent electrons on a 3×3×3 mesh, with the empty bands raised by HSE06's shift. Tauc's line is fitted where α is 30,000 to 200,000 per cm, and no gap is given where it ends well below the cells' lowest transitions. The index is at 633 nm, from our DFT code's ε∞, with that spectrum's dispersion.", "check_against_measurements": {"summary": "Against measurements on dense films and bulk glasses of oxides and oxynitrides, this method's mean error, and its root-mean-square error in a change, were: density 1% low and 5% (45 cases); Young's modulus 18% low and 21% (29 cases); index 1% high and 3% (34 cases); dielectric constant κ 3% low and 37% (76 cases); Tauc gap 13% low and 23% (31 cases, and 1 with no value). Over amorphous materials of all sorts, they were 1% high and 2% for 50 bond lengths, and 1% high and 13% for 53 coordination numbers. No formation energy or thermal conductivity was compared. Those cases had ε∞ from VASP's finite field at one k-point, so the index and κ with our DFT code's ε∞ haven't been compared with measurements.", "properties": {"density": {"bar": "met", "least_change_taken_as_resolved": "12%"}, "Young's modulus": {"bar": "missed, with an error in a change of 21% (23% among films), against a bar of 11% and 64% for predicting no change", "least_change_taken_as_resolved": "26%"}, "refractive index": {"bar": "missed, with an error in a change of 4.1% among films, against a bar of 3.5% and 19% for predicting no change", "least_change_taken_as_resolved": "7%"}, "dielectric constant κ": {"bar": "missed, with an error in a change of 37% (45% among films), against a bar of 15% and 90% for predicting no change", "least_change_taken_as_resolved": "57%"}, "mean bond length": {"bar": "missed, with an error in a change of 2.7% among films, against a bar of 2% and 22% for predicting no change", "least_change_taken_as_resolved": "4%"}, "mean coordination number": {"bar": "missed, with an error in a change of 13% (15% among films), against a bar of 10% and 69% for predicting no change", "least_change_taken_as_resolved": "17%"}}}, "density_g_per_cm3": {"mean": 6.721, "standard_error": 0.054, "cells": 6}, "youngs_modulus_gpa": {"mean": 123.992, "standard_error": 4.526, "cells": 6}, "refractive_index": {"mean": 2.168, "standard_error": 0.019, "cells": 4}, "static_dielectric_constant": {"mean": 15.595, "standard_error": 0.258, "cells": 4}, "mean_coordination": {"mean": 5.879, "standard_error": 0.034, "cells": 6}, "mean_bond_length_angstrom": {"mean": 2.114, "standard_error": 0.002, "cells": 6}, "formation_energy_ev_per_atom": {"mean": -1.773, "standard_error": 0.006, "cells": 6}, "reuss_lower_bound_on_youngs_modulus_gpa": 115.675, "neighbours": {"In": {"O": {"number": 5.854, "median_distance_angstrom": 2.165}}, "O": {"In": {"number": 1.479, "median_distance_angstrom": 2.165}, "Sn": {"number": 1.832, "median_distance_angstrom": 2.073}}, "Sn": {"O": {"number": 5.898, "median_distance_angstrom": 2.073}}}, "notes_on_the_results": {"remarks": ["2 of the 6 melts showed Bragg peaks at first, and ended amorphous only when cooled again, faster.", "HSE06's highest filled and lowest empty levels at Γ, which may be a defect's, lie 2.16, 2.30, 1.91, 2.15 eV apart in the cells. It puts the six levels on each side of the gap 1.10 eV further apart, on average, than r²SCAN does.", "No Tauc gap is given, since the fitted line ends below the cells' lowest transitions.", "The cells' own indices are 2.165, 2.138, 2.222, 2.149, and those cells' mean density is 6.781 g/cm³.", "These cells' mean spectrum absorbs at the index's wavelength (α is about 2,000 cm⁻¹), so that figure is the real part."]}, "run_times": ["melt and quench on the learned potential PET-MAD-S 1.6, 5 runs (97 to 100 atoms): 2,362 to 6,273 s each on 16 vCPUs (AMD EPYC, Intel Xeon).", "r²SCAN response to a field in our DFT code, 4 runs (97 to 100 atoms): 27 to 35 s each on one H100."]}